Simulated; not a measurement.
{"formula": "NiIr", "space_group": "P-6m2", "property": "plasma frequency and Fermi velocity", "method": {"name": "r²SCAN", "program": "The DFT code and BoltzTraP2 26.3.1", "known_error": "In our tests on 28 metals, its plasma frequencies missed the measured ones by 13% in the median and were mostly too high, most of all in the magnets Fe and FeSn, at 1.7 and 2.6 times the measured."}, "notes": ["BoltzTraP2 interpolated the bands from 585 irreducible k-points. The sums over the Fermi surface are at 300 K, without spin–orbit coupling. The plasma frequency is Drude's, unscreened. All electrons are taken to have one mean free path λ, which isn't calculated. Correlations that make electrons heavier are left out.", "These are the figures of the magnetic order that is given, and can change much with that order.", "The remaining notes are on the crystal's structure and ground state.", "r²SCAN can give a metal moments that are too large, or that the real one lacks, and can choose the wrong order."], "structure": {"cell": {"a": 2.663, "c": 4.168}, "sites": [["Ni", "1a", 0, 0, 0], ["Ir", "1d", "1/3", "2/3", 0.5]], "relaxed_in": "r²SCAN", "starting_structure": "a calculated one from the Alexandria database"}, "values": {"plasma_frequency_eV": 6.51, "rms_fermi_velocity_1e5_m_per_s": 4.24, "resistivity_times_mean_free_path_1e-16_ohm_m2": 6.37, "lowest_plasma_frequency_eV": 4.42, "highest_plasma_frequency_eV": 7.34, "resistivity_times_mean_free_path_along_best_axis_1e-16_ohm_m2": 5.6, "resistivity_times_mean_free_path_along_worst_axis_1e-16_ohm_m2": 8.78, "spin_polarisation_of_current_percent": 12}, "ground_state": {"method": "r²SCAN", "program": "dft", "energy_above_hull_meV_per_atom": 72, "magnetic_order": "ferromagnetic"}, "notes_on_the_results": {"notes": ["The plasma frequency is 7.34 eV in the ab plane and 4.42 along c, with a root mean square of 6.51.", "The resistivity times λ is 5.60 × 10⁻¹⁶ Ω m² in the ab plane and 8.78 along c, with a harmonic mean of 6.37.", "The mean plasma frequency is 4.87 eV for the majority spin and 4.32 eV for the minority spin, which add in squares. In these sums the two spins have 0.23 and 0.93 states per eV and atom, with root-mean-square velocities of 7.15 and 3.14 × 10⁵ m/s. With one relaxation time, the current's spin polarisation is 12%, in favour of the majority spin.", "The remaining notes are on the crystal's structure and ground state.", "The crystal lies 72 meV per atom above another structure of this formula, one from Alexandria in space group I4_1/amd."]}, "run_times": {"this_property": ["r²SCAN single point with band energies, 3 runs (2 atoms, 10,000 k-points, spin-polarised): from 24 s (bands at 585 k-points) to 46 s (bands at 198 k-points) on 4 vCPUs (Intel Xeon), summing to 96 s.", "BoltzTraP2, band interpolation and Boltzmann transport, 2 runs (2 atoms, 9 bands): 19 s (198 irreducible k-points) and 20 s (585 irreducible k-points) on 4 vCPUs (Intel Xeon).", "Together these used 9.0 vCPU-minutes."]}}